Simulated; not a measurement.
{"formula": "MgRuTeO6", "space_group": "P4_2nm", "property": "Bader charges", "method": {"name": "r²SCAN, with Bader's analysis of the density", "program": "our DFT code", "known_error": "In our tests on over 100 crystals, our DFT code's and VASP's mean charges of an element differed by 0.01 e in the median, and by about 0.3 e at most, in perchlorates, where our DFT code's match a calculation with all the electrons."}, "notes": ["Sites are numbered by element in the order of the structure's list, and are given only where an element's atoms differ by 0.05 e or more.", "A Bader charge is not an oxidation state: in a salt it's usually smaller, and in an alloy it also counts how the atoms share the space.", "Our own script averages the atoms' charges, and gives any maximum of the density on a bond between two like atoms of a non-metal or metalloid to those atoms.", "The values leave out spin–orbit coupling.", "The remaining notes are on the crystal's structure and ground state.", "The magnetic orders were compared without spin–orbit coupling, which is strong on Ru, and can change which is lowest.", "r²SCAN can choose the wrong magnetic order, or give one to a crystal that really has none."], "caution": "The crystal's structure or ground state is in some doubt; see the notes after the results.", "structure": {"cell": {"a": 4.596, "c": 9.228}, "sites": [["Mg", "2a", 0, 0, 0], ["Ru", "2a", 0, 0, 0.3329], ["Te", "2a", 0, 0, 0.6661], ["O", "4c", 0.189, 0.189, 0.4996], ["O", "4c", 0.1971, 0.1971, 0.8248], ["O", "4c", 0.202, 0.202, 0.1661]], "relaxed_in": "r²SCAN", "starting_structure": "a calculated one from the Alexandria database"}, "values": {"mean_charges_e": {"Mg": 1.77, "Ru": 1.96, "Te": 3.36, "O": -1.18}, "charges_of_unlike_sites_e": {"O1": -1.15, "O2": -1.19, "O3": -1.21}, "mean_basin_volumes_Å3": {"Mg": 4.4, "Ru": 10.7, "Te": 8.9, "O": 12.2}}, "ground_state": {"method": "r²SCAN", "program": "our DFT code", "energy_above_hull_meV_per_atom": 0, "magnetic_order": "antiferromagnetic"}, "notes_on_the_results": {"notes": ["The remaining notes are on the crystal's structure and ground state.", "Without a U, the gap in r²SCAN of a compound with moments on an open d shell can be several times too narrow."]}, "run_times": {"this_property": ["Our DFT code, r²SCAN single point with Bader charges (36 atoms, 100 k-points, spin-polarised): 36 s on 16 vCPUs (AMD EPYC)."]}}